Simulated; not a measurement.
{"formula": "Pb", "space_group": "Fm-3m", "property": "relaxed structure and ground state", "method": {"name": "r²SCAN+rVV10", "program": "dft", "spin_orbit_shift_from": {"band gap": "r²SCAN+rVV10+SOC"}, "in_general": "The crystal is relaxed with density functional theory in a plane-wave PAW code, using r²SCAN+rVV10, with spin. That is r²SCAN, a meta-GGA functional, with the nonlocal rVV10 term for dispersion forces. DFT starts from a learned potential's guess (PET-MAD or PET-OMat) where that lies near the starting structure, and from the starting structure too where the guess goes far. A few collinear magnetic orders are tried wherever a moment survives, and the relaxation keeps the starting symmetry unless such an order lowers it. All this is at 0 K, for perfectly ordered crystals, without zero-point energy, spin–orbit coupling or a Hubbard U."}, "structure": {"cell": {"a": 4.958}, "sites": [["Pb", "4a", 0, 0, 0]], "relaxed_in": "r²SCAN+rVV10", "starting_structure": "a measured one from the Crystallography Open Database", "before_relaxation": {"space_group": "Fm-3m", "cell": {"a": 4.95}, "sites": [["Pb", "4a", 0, 0, 0]]}}, "values": {"volume_Å3_per_atom": 30.46, "density_g_per_cm3": 11.3, "formation_energy_eV_per_atom": -0.001, "cohesive_energy_eV_per_atom": 3.1, "band_gap_eV": 0.0, "formation_energy_with_spin_orbit_eV_per_atom": 0.001, "band_gap_with_spin_orbit_eV": 0.0, "magnetic_order": "none"}, "measured": ["Measured at an unlisted temperature: a = 4.950 Å (Bouad et al., Journal of Solid State Chemistry 173, 189, 2003; COD 1531228). The relaxed volume is 0.5% larger."], "notes_on_the_results": {"notes": ["Relaxed Pb: space group Fm-3m, 1 atom in the primitive cell, 30.46 Å³ per atom, 11.30 g/cm³", "Neighbours: Pb has 12 Pb at 3.51 Å [cuboctahedron].", "Formation energy: −0.001 eV per atom, from fcc Pb (space group Fm-3m).", "Magnetism: no moments survive from a start with parallel spins.", "Band gap (r²SCAN+rVV10): none, so it is a metal. The density of states at the Fermi level, averaged over about 0.1 eV, is 0.48 per eV per atom.", "In r²SCAN+rVV10 it is a metal with spin–orbit coupling and without it. The coupling raises the density of states at the Fermi level by 0.03 per eV per atom, to 0.51.", "In r²SCAN+rVV10 the coupling raises the formation energy by 0.002 eV per atom, to 0.001."]}, "run_times": {"this_calculation": ["r²SCAN+rVV10 single point (1 atom, 7×7×7 k-mesh, spin-polarised): 5 s on 4 vCPUs (AMD EPYC).", "r²SCAN+rVV10 relaxation, 2 runs (1 atom): 5 s (14×14×14 k-mesh, 4 steps) and 7 s (19×19×19 k-mesh, 3 steps) on 4 vCPUs (Intel Xeon).", "r²SCAN+rVV10 single point with band energies (1 atom, 11×11×11 k-mesh, bands at 232 k-points): 3 s on 4 vCPUs (Intel Xeon 6975P-C).", "r²SCAN+rVV10 single point with density of states (1 atom, 16×16×16 k-mesh): 4 s on 4 vCPUs (AMD EPYC).", "r²SCAN+rVV10+SOC single point with density of states (1 atom, 16×16×16 k-mesh): 11 s on 4 vCPUs (AMD EPYC).", "Together these used 2.3 vCPU-minutes."]}}